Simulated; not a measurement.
{"formula": "CsErTa6Cl18", "space_group": "P-31c", "property": "relaxed structure and formation energy", "method": {"name": "r²SCAN+rVV10", "program": "our DFT code"}, "notes": ["A learned potential took the relaxation's first steps, and DFT finished it. No distortion of lower symmetry was looked for, except any that an order of spins or orbitals brings, so the crystal may be unstable against one.", "The values with spin–orbit coupling rest on a further run, with no atom moved. All the others leave it out.", "The hull is built from a list of measured and predicted phases of these elements, in the same method. Most of those were relaxed by a learned potential and then loosely by DFT, which in a few left the potential's cell as it was.", "A label such as Cl1 counts that element's sites, in the structure's order.", "The formation energy is relative to bcc Cs, hcp Er (taken without spin, though weak 5d moments would lower that metal by about 20 meV per atom in r²SCAN with 4f frozen), bcc Ta and Cl₂ molecules.", "Our list of phases has no other structure of this formula, so none was compared.", "Er is calculated as trivalent, with its 4f electrons held in the core, so their moment and levels are left out. Its PAW file is pslibrary's, regenerated with an added f projector that was set by agreement with VASP.", "Holding 4f in the core leaves false steps in formation energy from one lanthanide to the next. The energy above the hull mostly cancels these steps. A frozen 4f shell overstates the lanthanides' contraction. In our r²SCAN tests against measured cells, insulators' volumes were typically 2% too large with Pr or Nd and 1 to 2% too small with Dy to Tm, against 0.5% too large with Y, La or Lu.", "The gap of a halide in r²SCAN+rVV10 is typically 25 to 35% too narrow, by our tests.", "With spin–orbit coupling a gap in r²SCAN+rVV10 is usually too narrow, so it needn't be nearer the real one than the gap without.", "Its values with spin–orbit coupling are our DFT code's without it, plus the changes that VASP finds in r²SCAN, since our DFT code can't add it with our PAW files that hold 4f electrons in the core."], "structure": {"cell": {"a": 9.167, "c": 17.123}, "sites": [["Cs", "2c", "1/3", "2/3", 0.25], ["Er", "2d", "2/3", "1/3", 0.25], ["Ta", "12i", 0.0395, 0.1967, 0.568], ["Cl", "12i", 0.0463, 0.237, 0.3376], ["Cl", "12i", 0.0853, 0.4504, 0.6614], ["Cl", "12i", 0.1438, 0.4241, 0.0012]], "relaxed_in": "r²SCAN+rVV10", "before_relaxation": {"source": "a calculated one from the Materials Project", "space_group": "P-31c", "cell": {"a": 9.408, "c": 17.477}, "sites": [["Cs", "2c", "1/3", "2/3", 0.25], ["Er", "2d", "2/3", "1/3", 0.25], ["Ta", "12i", 0.0409, 0.194, 0.5673], ["Cl", "12i", 0.0484, 0.2333, 0.3401], ["Cl", "12i", 0.0919, 0.4477, 0.6618], ["Cl", "12i", 0.1381, 0.4151, 0.0014]]}}, "values": {"formation_energy_eV_per_atom": -1.84, "energy_above_hull_meV_per_atom": 0, "band_gap_eV": 1.39, "gap_is_direct": true, "least_direct_gap_eV": 1.39, "density_g_per_cm3": 5.39, "volume_Å3_per_atom": 23.96, "magnetic_order_without_4f_moments": "none", "formation_energy_with_spin_orbit_eV_per_atom": -1.833, "band_gap_with_spin_orbit_eV": 1.27, "least_direct_gap_with_spin_orbit_eV": 1.27, "dimensions_of_bonding": 3, "is_polar": false, "nearest_neighbours_Å": {"Ta–Cl": 2.45, "Er–Cl": 2.63, "Cs–Cl": 3.75}, "neighbours": {"Cs": "12 Cl (6 at 3.75 and 6 at 3.78 Å)", "Er": "6 Cl at 2.63 Å [ErCl₆ octahedron, angles 83 to 98°]", "Ta": "5 Cl (3 at 2.45, 1 at 2.46 and 1 at 2.68 Å) and 4 Ta at 2.86 Å", "Cl1": "2 Ta at 2.45 and 2.46 Å (71° apart) and 1 Cs at 3.78 Å", "Cl2": "1 Er at 2.63 Å, 1 Ta at 2.68 Å and 1 Cs at 3.75 Å", "Cl3": "2 Ta at 2.45 Å (71° apart)"}, "lowest_mixture_of_other_formulas": [{"formula": "ErTa6Cl18", "space_group": "R-3", "share_of_atoms": 0.748, "formation_energy_eV_per_atom": -1.779, "structure_is_by_analogy": true}, {"formula": "Cs2Ta3Cl9", "space_group": "C2/m", "share_of_atoms": 0.179, "formation_energy_eV_per_atom": -1.828, "structure_is_by_analogy": true}, {"formula": "Cs3Er2Cl9", "space_group": "R-3c", "share_of_atoms": 0.06, "formation_energy_eV_per_atom": -2.638, "structure_is_by_analogy": true}, {"formula": "Ta", "space_group": "P-42_1m", "share_of_atoms": 0.013, "formation_energy_eV_per_atom": -0.005, "lies_below_the_elements_reference": true, "structure_is_from": "the Materials Project"}], "energy_above_that_mixture_meV_per_atom": -23}, "notes_on_the_results": {"notes": ["Through its 6 Cl, Er shares corners with 6 Ta. Through its 5 Cl, Ta shares corners with 1 Er and 4 Ta (Ta–Cl–Ta 71°). That count leaves out Cs.", "The relaxed crystal is itself among the listed phases, one from the Materials Project, and the Materials Project or the COD lists a sample in its space group.", "No moments survive from a start with parallel spins.", "The band gap is direct, at Γ.", "In VASP's r²SCAN, the gap with spin–orbit coupling is 1.27 eV, against 1.39 eV without it. Its band edges weren't searched for again with spin–orbit coupling, so its gap with that may be too wide."], "on_the_method": {"known_error": "On compounds with a large volume per atom in our tests, it missed measured formation enthalpies by 0.06 eV per atom and volumes by 1.7% on average. Its competing phases and elements may have used any of our builds. Put on one zero, their energies agreed within 0.13 meV per atom in nine of ten, but about one magnetic run in fifty ended in another state."}}, "run_times": {"relaxation_and_ground_state": ["The learned potential PET-OMat, first guess at the structure, which DFT may not use (52 atoms): 15 s on 4 vCPUs (AMD EPYC).", "Our DFT code, r²SCAN+rVV10 single point, 2 runs (52 atoms): 17 s (12 k-points, spin-polarised) and 19 s (48 k-points) on 16 vCPUs (AMD EPYC).", "Our DFT code, r²SCAN+rVV10 relaxation (52 atoms, 12 k-points, 5 steps): 23 s on 16 vCPUs (AMD EPYC).", "Our DFT code, r²SCAN+rVV10 single point with band energies, 2 runs (52 atoms, 12 k-points): 10 s (bands at 3 k-points) and 23 s (bands at 18 k-points) on 16 vCPUs (AMD EPYC)."]}}